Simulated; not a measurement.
{"subject": "Diffusion of one C adatom on bare MgO(100)", "series": ["Adatoms on bare MgO(100), in which the adatom changes", "C adatoms on bare faces of compounds and semiconductors, in which the substrate changes"], "substrate": "The cell has Mg₄₈O₄₈ and one adatom, in 11.87 × 11.87 Å at 90°, and is 19.7 Å high. The slab was cut from the bulk crystal, with 3 planes, of which the lowest is held. Its back is bare. Its lattice constants are r²SCAN+rVV10's. The clean slab was relaxed in each semilocal method, also from one random shake, which found nothing lower by over 0.02 eV.", "method": {"r²SCAN+rVV10": "Plane-wave PAW in the DFT code, with a cutoff of 570 eV (the middle of a smooth one), 2 × 2 k-points shifted off Γ, Gaussian smearing of 0.01 eV extrapolated to zero, and a dipole correction. Spin is collinear, with a free moment. Each site and saddle is converged to 0.03 eV/Å on DFT's own forces, and each saddle's DFT curvature along its path is negative or nearly zero, unless a doubt says otherwise. Forces had an SCF tolerance of 1e-6 eV an atom, which is looser than the default. Each energy had the default, and the program's search for lower electronic states.", "rev-vdW-DF2": "Converged in the same way in the same cell, with a cutoff of 510 eV. Its points began at r²SCAN+rVV10's, and it had no search of its own for other sites or paths.", "PBEsol": "Converged in the same way in the same cell, with a cutoff of 510 eV. Its points began at r²SCAN+rVV10's, and it had no search of its own for other sites or paths.", "HSE06+D3(BJ)": "Single points on r²SCAN+rVV10's structures, at 510 eV, with the search for lower electronic states. D3 has its published weights, under which its coefficients can jump along a path, so the barriers are HSE06's without it. Only each route's highest saddle was repeated.", "search": "The learned potential PET-MAD-S v1.6.0, corrected to this case's 14 r²SCAN+rVV10 points, proposed the structures. From 6 unlike places it found 1 site and traced 1 path between sites. Exchange with the surface's atoms isn't covered. Every energy here is DFT's, but which sites a saddle joins, and the stability of each point in other directions, rest on that corrected potential. Routes that stop at a minimum beneath the surface weren't sought.", "left_out": "The energies have no zero-point or thermal part, and no spin–orbit coupling. The cell is neutral, and the surface has no defects but those named."}, "known_errors": ["Against 87 measured barriers on flat faces, mostly of metals, r²SCAN+rVV10's median error is 26% (0.08 eV), more often too high than too low, which misses our mark of 20%. Between cases that share an adatom or a substrate and differ by over 0.1 eV, it has the right order in 169 of 186 pairs, with a mean error of 47% of the mean difference. The measurements have errors too, and those of different laboratories sometimes differ severalfold. Only 9 of them aren't on metals (Ge(001), Si(001), TiO2(110), graphene), and there the median error is 31% (0.09 eV), or 26% in PBEsol.", "Against 26 measured adsorption energies of metal atoms, nearly all on metals, r²SCAN+rVV10's median error is 26% (0.53 eV; always guessing the measured median gives 15%), and it binds too strongly in 21. That misses our mark of 10%.", "A harder search from other starts, begun on another potential, was made for 19 random cases of this sort (4 slower ones, on the less symmetric faces above all, had not ended, and may do worse). It changed 1 of 18 barriers by over 0.03 eV (+0.12 eV), and 3 more had a value in only one of the searches. Rearranged structures are only met by chance, and it met one over 0.1 eV below the usual search's lowest in 4 of those cases. In one its lowest site was 0.1 eV (3%) lower.", "Thicker or wider slabs of this sort weren't tried with an adatom."], "meanings": "An adsorption energy is from the clean slab and the free atom, and is negative where the atom binds. A barrier for hopping is the highest saddle on the lowest route that was found from the adatom's lowest site to a copy of it, less that site's energy. A structure counts as rearranged, and not as a site, if an atom of the slab has left its place, or if the adatom lies over 2 Å below where it would touch the slab from above (by covalent radii).", "doubts": ["Some of these results are doubtful; see the notes after them."], "energies_eV": {"barrier for hopping, in the easiest direction": {"r²SCAN+rVV10": 1.514, "rev-vdW-DF2": 1.152, "PBEsol": 1.159, "HSE06": 1.479}, "adsorption energy": {"r²SCAN+rVV10": -2.803, "rev-vdW-DF2": -2.721, "PBEsol": -3.092, "HSE06+D3(BJ)": -2.778}}, "agreement_between_methods": ["The barrier for hopping spans 0.362 eV among these 4 methods, or 27% of their mean size.", "The adsorption energy spans 0.371 eV among these 4 methods, or 13% of their mean size.", "They agree on the sign of each energy that more than one of them gives."], "rates_per_second": {"about": "At 25, 100, 250 and 400 °C, for crossing one copy of that saddle from the site that its barrier counts from, by transition-state theory with no tunnelling or recrossing. Every method takes r²SCAN+rVV10's prefactors, which treat the adatom alone, on a held slab, as a quantum harmonic oscillator. The prefactors haven't been checked against measurements, and an error of 0.1 eV in a barrier changes a rate 49-fold at 25 °C and 5.6-fold at 400 °C.", "hopping, in the easiest direction": {"prefactor": "2.5e12, 2.5e12, 2.5e12, 2.5e12 (from vibrations of 5.5, 5.6 and 20.8 THz at the site, and 14.4 and 17.4 THz across the saddle)", "r²SCAN+rVV10": "6.3e-14, 8.9e-9, 6.6e-3, 1.2e1", "rev-vdW-DF2": "8.3e-8, 6.9e-4, 2.0e1, 6.0e3", "PBEsol": "6.3e-8, 5.5e-4, 1.7e1, 5.3e3", "HSE06": "2.5e-13, 2.6e-8, 1.4e-2, 2.1e1", "fastest_over_slowest": "1.3e6, 7.7e4, 3.1e3, 5.1e2"}}, "routes_in_r²SCAN+rVV10": {"barrier for hopping, in the easiest direction": "Routes of this height span the whole plane. On the corrected potential one of them has 1 move, of 3.0 Å, and advances by (3.0, 0.0) Å."}, "sites_and_saddles_in_r²SCAN+rVV10": {"lowest site": {"nearest_neighbours_A": "1 O at 1.41, 1 Mg at 2.50, 2 Mg at 2.52, 1 Mg at 2.53", "height_over_the_clean_slab's_outermost_atom_A": 1.28, "most_displaced_atom_of_the_slab": "O, by 0.13 Å", "adatom's_Bader_charge_e": -0.3, "adatom's_Hirshfeld_moment_muB": 1.25, "cell's_moment_muB": 2.0, "highest_filled_and_lowest_empty_level_at_the_sampled_k_points_from_the_vacuum_eV": {"r²SCAN+rVV10": [-3.99, -1.6], "HSE06+D3(BJ)": [-4.45, -1.46]}, "atoms_around_the_adatom_A": "C 0.00 0.00 0.00; O 0.01 0.02 -1.41; Mg -1.53 -1.53 -1.25; Mg 1.55 -1.53 -1.25; Mg -1.53 1.56 -1.25; Mg 1.55 1.56 -1.25; O 0.01 -2.96 -1.30; O -2.96 0.01 -1.30; O 2.98 0.01 -1.29; O 0.01 2.98 -1.29; Mg 0.01 0.01 -3.46; O -1.47 -1.47 -3.39; O 1.49 -1.47 -3.39; O -1.47 1.49 -3.39; O 1.49 1.49 -3.39"}, "saddle of the hop": {"energy_over_the_lowest_site_eV": 1.514, "nearest_neighbours_A": "2 O at 1.89, 2 Mg at 2.08", "height_over_the_clean_slab's_outermost_atom_A": 1.24, "most_displaced_atom_of_the_slab": "Mg, by 0.22 Å", "adatom's_Bader_charge_e": -0.56, "adatom's_Hirshfeld_moment_muB": 0.0, "highest_filled_and_lowest_empty_level_at_the_sampled_k_points_from_the_vacuum_eV": {"r²SCAN+rVV10": [-3.41, -1.55], "HSE06+D3(BJ)": [-4.04, -1.4]}, "adatom's_rough_share_of_the_motion_along_the_path": 0.88, "atoms_around_the_adatom_A": "C 0.00 0.00 0.00; O -1.43 0.00 -1.23; O 1.43 0.00 -1.23; Mg 0.00 1.69 -1.21; Mg 0.00 -1.69 -1.21; Mg -2.97 1.51 -1.26; Mg -2.97 -1.51 -1.26; Mg 2.97 -1.51 -1.26; Mg 2.97 1.51 -1.26; O -1.51 3.02 -1.26; O -1.51 -3.02 -1.26; O 1.51 -3.02 -1.26; O 1.51 3.02 -1.26; Mg -1.45 0.00 -3.35; Mg 1.45 0.00 -3.35; O 0.00 1.50 -3.35; O 0.00 -1.50 -3.35"}}, "clean_surface": {"band_edges_on_a_Γ_centred_2x2_mesh_from_the_vacuum_eV": {"r²SCAN+rVV10": [-5.46, -1.36], "HSE06+D3(BJ)": [-6.11, -1.22]}, "the_same_at_the_k_points_of_the_adatom's_runs,_which_can_miss_the_edges": {"r²SCAN+rVV10": [-5.54, -1.15], "HSE06+D3(BJ)": [-6.19, -1.01]}}, "free_atom": {"moment_muB": {"r²SCAN+rVV10": 2.0, "rev-vdW-DF2": 2.0, "PBEsol": 2.0, "HSE06+D3(BJ)": 2.0}}, "notes_on_the_results": {"doubts": ["In r²SCAN+rVV10, rev-vdW-DF2, PBEsol and HSE06+D3(BJ) the spin differs between a site and its saddle. The barrier assumes that it changes freely, and a crossing of the two states elsewhere on the path could lie higher."]}, "run_times": ["r²SCAN+rVV10 relaxation of a clean slab (96 atoms): 101 s on 16 vCPUs (AMD EPYC).", "search for sites and paths on the learned potential PET-MAD-S v1.6.0 (97 atoms): 84 s on 8 vCPUs (AMD EPYC).", "r²SCAN+rVV10 single points that steer the search in the DFT code, 3 runs (97 atoms): 249 to 443 s each on 16 vCPUs (AMD EPYC).", "search for sites and paths on the learned potential PET-MAD-S v1.6.0, corrected to the DFT points so far, 2 runs (97 atoms): 258 to 345 s each on 8 vCPUs (AMD EPYC).", "r²SCAN+rVV10 points that settle a minimum, and its search for lower states, in the DFT code (97 atoms): 344 s on 16 vCPUs (AMD EPYC).", "r²SCAN+rVV10 points that settle a saddle, and its search for lower states, in the DFT code (97 atoms): 484 s on 16 vCPUs (AMD EPYC).", "r²SCAN+rVV10 single point of a clean slab, with the search for lower states, in the DFT code (96 atoms): 78 s on 16 vCPUs (AMD EPYC).", "r²SCAN+rVV10 states of a free atom in the DFT code (1 atoms): 98 s on 8 vCPUs (Intel Xeon).", "r²SCAN+rVV10 single point of a clean slab, for its band edges, in the DFT code (96 atoms): 11 s on one H200.", "r²SCAN+rVV10 single points for the adatom's vibrations in the DFT code, 2 runs (97 atoms): 110 to 274 s each on 16 vCPUs (AMD EPYC).", "rev-vdW-DF2 relaxation of a clean slab, 2 runs (96 atoms): 23 to 86 s each on 16 vCPUs (AMD EPYC).", "rev-vdW-DF2 single point of a clean slab, with the search for lower states, in the DFT code (96 atoms): 56 s on 16 vCPUs (AMD EPYC).", "rev-vdW-DF2 states of a free atom in the DFT code (1 atoms): 228 s on 8 vCPUs (AMD EPYC 9755).", "rev-vdW-DF2 points that settle a minimum, and its search for lower states, in the DFT code (97 atoms): 352 s on 16 vCPUs (Intel Xeon 6975P-C).", "rev-vdW-DF2 points that settle a saddle, and its search for lower states, in the DFT code (97 atoms): 266 s on 16 vCPUs (Intel Xeon 6975P-C).", "PBEsol relaxation of a clean slab, 2 runs (96 atoms): 11 to 59 s each on 16 vCPUs (AMD EPYC).", "PBEsol single point of a clean slab, with the search for lower states, in the DFT code (96 atoms): 64 s on 16 vCPUs (AMD EPYC).", "PBEsol states of a free atom in the DFT code (1 atoms): 78 s on 8 vCPUs (Intel Xeon).", "PBEsol points that settle a minimum, and its search for lower states, in the DFT code (97 atoms): 295 s on 16 vCPUs (AMD EPYC 9755).", "PBEsol points that settle a saddle, and its search for lower states, in the DFT code (97 atoms): 378 s on 16 vCPUs (Intel Xeon).", "HSE06+D3(BJ) single point of a clean slab, with the search for lower states, in the DFT code (96 atoms): 37 s on one H200.", "HSE06+D3(BJ) states of a free atom in the DFT code (1 atoms): 157 s on 8 vCPUs (AMD EPYC 9755).", "HSE06+D3(BJ) single point of a clean slab, for its band edges, in the DFT code (96 atoms): 11 s on one H200.", "HSE06+D3(BJ) single points, with the search for lower states, in the DFT code (97 atoms): 68 s on one H100."]}